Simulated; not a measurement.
{"material": "amorphous Ge₄₆Si₁₇Se₂₇Te₁₀", "nominal_atomic_percent": {"Ge": 46.0, "Se": 27.0, "Si": 17.0, "Te": 10.0}, "how_its_cells_were_made": "A learned potential (a NEP) cooled 6 melts of about 100 atoms (starting temperature 1200 K) at 0.7 K/ps, under 0.3 GPa, and another, PET-MAD, annealed them. VASP, in r²SCAN+rVV10 without spin, then relaxed each glass's atoms and volume at 0 K. The melts were cooled under a load, which was chosen to bring six trial glasses near their measured densities. So fast a quench leaves more disorder than a real glass has, and the composition may really crystallise or unmix.", "cell": "Number 2 of 6. One cell's values scatter about the glass's.", "atoms_in_the_cell": {"Ge": 46, "Se": 27, "Si": 17, "Te": 10}, "structure": {"method": "A learned potential's quench, last relaxed in r²SCAN+rVV10 by our DFT code.", "cubic_cell_side_angstrom": 13.855, "positions_angstrom": {"Ge": [[3.65, 9.54, 10.44], [7.99, 5.69, 1.35], [9.04, 3.54, 10.18], [2.22, 5.07, 10.36], [6.12, 5.0, 2.75], [10.19, 0.11, 2.72], [3.14, 6.15, 12.4], [9.54, 10.56, 10.31], [6.66, 7.97, 7.32], [11.42, 5.26, 1.83], [4.64, 0.31, 4.33], [1.54, 7.69, 5.24], [5.78, 0.24, 8.0], [2.18, 9.7, 6.71], [10.46, 6.51, 12.29], [11.72, 0.44, 10.5], [9.17, 8.99, 3.88], [7.66, 7.46, 9.53], [4.93, 4.7, 13.16], [7.41, 9.43, 11.0], [11.05, 2.41, 4.13], [6.76, 3.63, 4.64], [11.54, 4.41, 13.21], [0.39, 3.53, 11.16], [8.51, 5.76, 11.05], [1.54, 5.67, 0.37], [11.5, 3.08, 10.92], [3.22, 13.56, 10.94], [5.7, 10.71, 9.79], [12.81, 11.65, 1.31], [7.8, 3.27, 8.02], [10.31, 12.21, 13.17], [7.0, 5.89, 12.95], [4.34, 3.84, 1.52], [8.13, 13.38, 7.61], [9.42, 13.1, 9.68], [4.82, 2.74, 11.81], [13.09, 8.82, 5.27], [6.32, 8.27, 12.93], [2.13, 11.38, 10.9], [7.56, 7.39, 5.14], [6.11, 10.3, 7.4], [3.85, 3.29, 9.62], [5.49, 13.09, 10.21], [3.67, 5.74, 5.82], [1.77, 3.56, 1.86]], "Se": [[10.24, 8.37, 13.85], [5.0, 10.43, 3.94], [13.61, 5.56, 12.57], [5.35, 6.82, 4.13], [11.48, 10.73, 11.72], [8.05, 11.32, 6.43], [3.87, 13.11, 6.69], [10.34, 11.44, 1.58], [9.37, 3.82, 1.95], [7.94, 12.2, 13.0], [11.15, 0.55, 12.96], [10.58, 12.67, 4.84], [0.38, 13.3, 6.2], [0.46, 6.18, 6.97], [13.65, 8.23, 10.2], [5.65, 1.73, 1.76], [7.77, 1.45, 4.61], [13.65, 10.72, 3.54], [10.14, 8.53, 8.93], [5.37, 6.02, 9.78], [1.29, 11.13, 13.16], [3.18, 2.25, 4.81], [0.22, 11.95, 9.56], [6.78, 9.08, 1.26], [5.26, 12.05, 0.64], [12.25, 10.32, 6.97], [11.06, 2.17, 6.58]], "Si": [[8.74, 7.92, 1.71], [3.74, 11.01, 2.05], [2.63, 9.56, 0.39], [3.93, 8.43, 12.56], [2.95, 8.35, 8.53], [3.37, 1.11, 12.81], [11.59, 7.22, 10.27], [1.23, 6.87, 8.99], [8.86, 1.56, 6.64], [4.73, 3.54, 5.9], [7.6, 13.57, 11.2], [5.46, 2.67, 7.93], [4.61, 6.87, 7.78], [12.81, 12.65, 4.54], [4.2, 0.19, 0.93], [0.44, 11.27, 7.36], [4.19, 10.87, 6.07]], "Te": [[8.58, 4.97, 5.96], [11.54, 5.02, 8.93], [11.16, 7.32, 4.4], [2.49, 13.17, 2.66], [12.95, 0.36, 2.52], [1.12, 2.09, 13.39], [7.39, 2.12, 12.03], [12.97, 4.09, 3.71], [2.04, 1.33, 9.28], [1.19, 7.92, 1.67]]}}, "density": {"method": "The volume that VASP's r²SCAN+rVV10 gave after the learned potential's quench.", "known_error": "It was about 4% under the measured density in 32 chalcogenide glasses and films.", "g_per_cm3": 4.51}, "thermal_conductivity": {"method": "Calculated by the harmonic theory of Allen and Feldman, in r²SCAN+rVV10 without spin, by our plane-wave PAW DFT code. That relaxed the cell's atoms again at its volume, to 0.003 eV/Å, and found its force constants by perturbation theory, at 300 eV and Γ. They were interpolated to 4×4×4 wavevectors, with the long-ranged forces of the Born charges. A mode's diffusivity sums its couplings to the others by the heat flux, and we gave that sum's delta function a Gaussian's standard deviation of 0.49 meV, which is four spacings of the lower half of the modes. The modes have Bose–Einstein statistics, and the structure is frozen at every temperature. Anharmonicity, the long free paths of sound waves, any electrons' heat and a film's interfaces are left out.", "known_error": "It usually reads low, and it failed its check on changes. For about 35 chalcogenide glasses and films at room temperature, it gave a median of about 0.75 of the measured value, and 0.6 to 1.15 for eight in ten. Most bulk selenides read about 0.7, as did Ge₂Sb₂Te₅, the best-measured film, while one laboratory's films and two Te-rich glasses mostly read high. It followed the changes among bulk Ge–Ga–Se glasses, but among like tellurides it did worse than assuming none. Other temperatures are unchecked, and many such glasses soften or crystallise below 600 K.", "at_300_k_w_per_m_k": 0.201, "along_x_y_and_z_at_300_k_w_per_m_k": [0.185, 0.213, 0.206], "by_temperature_w_per_m_k": {"100 K": 0.175, "150 K": 0.19, "200 K": 0.196, "250 K": 0.199, "300 K": 0.201, "400 K": 0.203, "500 K": 0.204, "600 K": 0.204}}, "dielectric_response": {"method": "Perturbation theory in r²SCAN+rVV10 by our DFT code, on one shifted k-point, with the ions' part from the harmonic modes at Γ. One soft mode can dominate that part in a cell.", "known_error": "These weren't checked against measurements, and defect levels in a quenched cell's gap can inflate them. In 99 chalcogenide cells the electronic constant was a median 6% above that of a method in VASP, and the static one 9%. In this cell, the program warned that the k-points may be too few for this response.", "electronic_dielectric_constant": 12.4, "static_dielectric_constant": 24.0, "mean_born_charges_e": {"Ge": 0.99, "Se": -1.91, "Si": 1.3, "Te": -1.6}}, "run_times": ["r²SCAN+rVV10 relaxation, perturbation theory with a field and Allen–Feldman sums in our DFT code (100 atoms): 859 s on 16 vCPUs (AMD EPYC)."]}